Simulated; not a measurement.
{"formula": "C6H10Cl6N4Sn", "space_group": "P2_1/c", "property": "orbital make-up of the electronic states", "method": {"name": "r²SCAN+rVV10, with Löwdin's projections of the states", "program": "our DFT code", "known_error": "In our tests on 61 crystals, our DFT code and VASP agreed within 0.05 eV on a centre and 1 point on a share nine times in ten, but another choice of orbitals often changes a share by 10 to 60% of itself, and typically moves a centre by 0.1 eV, or by 0.3 for an early metal's d and 0.7 for a metal's p."}, "notes": ["Our DFT code projects the states on free atoms' orbitals, made orthogonal by Löwdin's method, and our own script averages over energy, so counts and shares are approximate.", "A shell's centre is the mean energy of the middle 80% of its filled states, over all its element's atoms, and its marks are the means around their 10% and 90% points. Its count includes its share of the bonds, so a formally empty shell has one too.", "Energies are from the valence-band top, and states are counted down to −12 eV, or −17 for Sn 5s. A shell may have gaps between its marks, so its centre is a mean and needn't be a level. Weight in a distant band can pull a mark far out, and the centre too.", "The shares of the highest filled and the lowest empty state are means over any states that are degenerate with them. Those within 0.3 eV can differ, since a flatter band nearby can outweigh that state.", "The rest of the states lies in shells that aren't named, such as most elements' outer s, or in no orbital, as between the atoms.", "These states are calculated without spin–orbit coupling, which would split Sn 5p.", "The remaining notes are on the crystal's structure and ground state.", "In a crystal of molecules, the gap in r²SCAN+rVV10 was typically 35 to 45% narrower than by G₀W₀ in our tests."], "caution": "Some of these results are doubtful; see the notes after them.", "structure": {"cell": {"a": 7.445, "b": 8.025, "c": 12.134, "beta": 98}, "sites": [["Sn", "2a", 0, 0, 0], ["C", "4e", 0.3768, 0.1611, 0.352], ["C", "4e", 0.4152, 0.6119, 0.8645], ["C", "4e", 0.4178, 0.04, 0.6258], ["N", "4e", 0.2914, 0.0158, 0.3514], ["N", "4e", 0.4463, 0.6291, 0.1342], ["H", "4e", 0.1544, 0.0034, 0.3362], ["H", "4e", 0.2838, 0.0933, 0.6118], ["H", "4e", 0.3137, 0.2175, 0.844], ["H", "4e", 0.3479, 0.718, 0.1238], ["H", "4e", 0.3739, 0.7404, 0.867], ["Cl", "4e", 0.0262, 0.699, 0.0213], ["Cl", "4e", 0.0973, 0.526, 0.3137], ["Cl", "4e", 0.3181, 0.0268, 0.0807]], "relaxed_in": "r²SCAN+rVV10", "starting_structure": "a measured one from the Crystallography Open Database"}, "values": {"filled_shells": {"Sn 5s": {"electrons_per_atom": 1.1, "centre_eV": -7.99, "lower_mark_eV": -14.7, "upper_mark_eV": -6.0}, "Sn 5p": {"electrons_per_atom": 1.1, "centre_eV": -3.25, "lower_mark_eV": -3.5, "upper_mark_eV": -2.9}, "C 2p": {"electrons_per_atom": 2.7, "centre_eV": -4.91, "lower_mark_eV": -9.6, "upper_mark_eV": -0.3}, "N 2p": {"electrons_per_atom": 3.6, "centre_eV": -6.35, "lower_mark_eV": -11.0, "upper_mark_eV": -2.2}, "H 1s": {"electrons_per_atom": 0.6, "centre_eV": -6.98, "lower_mark_eV": -10.9, "upper_mark_eV": -5.1}, "Cl 3p": {"electrons_per_atom": 5.5, "centre_eV": -1.42, "lower_mark_eV": -3.5, "upper_mark_eV": -0.5}}, "shares_within_0.3_eV_of_the_valence_band_top_percent": {"C 2p": 74, "Cl 3p": 20, "N 2p": 5}, "shares_within_0.3_eV_of_the_conduction_band_bottom_percent": {"Cl 3p": 48, "Sn 5s": 43, "C 2p": 1, "H 1s": 1, "the rest": 8}, "shares_of_the_highest_filled_state_percent": {"C 2p": 82, "Cl 3p": 11, "N 2p": 6}, "shares_of_the_lowest_empty_state_percent": {"Cl 3p": 45, "Sn 5s": 44, "H 1s": 1, "C 2p": 1, "the rest": 8}}, "ground_state": {"method": "r²SCAN+rVV10", "program": "our DFT code", "energy_above_hull_meV_per_atom": 141, "magnetic_order": "none"}, "notes_on_the_results": {"notes": ["What a shell has below the lowest energy that is counted, as in the 2s bands of N, O and F, is left out, so its count can be short. That limit may run through a band here, so the marks and centres of N 2p and H 1s may depend on it."]}, "run_times": {"this_property": ["Our DFT code, r²SCAN+rVV10 single point with density of states (54 atoms, 36 k-points, 280-point k-mesh for the density of states): 1.7 min on 16 vCPUs (AMD EPYC)."]}}